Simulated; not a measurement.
{"formula": "LiNpI6", "space_group": "P-31m", "property": "Bader charges", "method": {"name": "r²SCAN+rVV10, with Bader's analysis of the density", "program": "our DFT code", "known_error": "In our tests on over 100 crystals, our DFT code's and VASP's mean charges of an element differed by 0.01 e in the median, and by about 0.3 e at most, in perchlorates, where our DFT code's match a calculation with all the electrons."}, "notes": ["A Bader charge is not an oxidation state: in a salt it's usually smaller, and in an alloy it also counts how the atoms share the space.", "Our own script averages the atoms' charges, and gives any maximum of the density on a bond between two like atoms of a non-metal or metalloid to those atoms.", "The values leave out spin–orbit coupling.", "The remaining notes are on the crystal's structure and ground state.", "A partly filled 5f shell has several states in r²SCAN, and a calculation can end in one that is up to 0.1 eV per atom above the lowest, with another gap and another ranking of the magnetic orders.", "The ground state's moments on neptunium are the spins alone, without the orbital moments that spin–orbit coupling brings. The real moments on neptunium, and their order, may be quite different, or they may vanish.", "r²SCAN puts the filled 5f levels of neptunium too high and the empty ones too low, so the real gap may be much wider than r²SCAN's, as it was by 1.5 to 2 eV in our tests of three dioxides.", "r²SCAN+rVV10 can choose the wrong magnetic order, or give one to a crystal that really has none."], "caution": "The crystal's structure or ground state is in some doubt; see the notes after the results.", "values": {"mean_charges_e": {"Li": 0.9, "Np": 1.84, "I": -0.46}, "mean_basin_volumes_Å3": {"Li": 4.0, "Np": 20.3, "I": 48.3}}, "structure": {"cell": {"a": 7.164, "c": 7.093}, "sites": [["Li", "1a", 0, 0, 0], ["Np", "1b", 0, 0, 0.5], ["I", "6k", 0.3272, 0, 0.2512]], "relaxed_in": "r²SCAN+rVV10", "starting_structure": "a calculated one, made by putting other elements into a structure from the Materials Project or the Crystallography Open Database and relaxing it with the learned potential PET-OMat"}, "ground_state": {"method": "r²SCAN+rVV10", "program": "our DFT code", "energy_above_hull_meV_per_atom": 91, "magnetic_order": "antiferromagnetic"}, "notes_on_the_results": {"notes": ["The remaining notes are on the crystal's structure and ground state.", "The crystal's relaxation moved far from the starting structure.", "The crystal's relaxation began in space group C2/m with 8 atoms in the primitive cell, and ended within 0.03 Å of the higher symmetry of space group P-31m."]}, "run_times": {"this_property": ["Our DFT code, r²SCAN+rVV10 single point with Bader charges (16 atoms, 80 k-points, spin-polarised): 63 s on 16 vCPUs (AMD EPYC)."]}}